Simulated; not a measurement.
{"series": "Core levels after adsorption of H2O on amorphous SiO₂", "what_changes": "how the surface is ended", "about": "These values are gathered from the members' own records, and the series may have further members that aren't given here. A pair of members is compared in the methods that have both. The methods disagree on it if two put it in opposite orders, each by more than any stated margin, and it's otherwise too close to tell if one is within that margin. Signs are counted likewise. A percentage is null where the mean size is within the margin. Agreement between methods doesn't show that they're right.", "quantities": [{"quantity": "O 1s binding energy from the clean face's vacuum level, in eV", "methods_and_checks": ["Plane-wave PAW DFT in VASP 6.6.1, as the difference of total energies with and without a core hole, corrected on a surface for the hole's periodic images. Each functional takes the same structure, which r²SCAN+rVV10 in our DFT code relaxed, mostly from a learned potential's proposal. Each element's binding energies are tied to one measured line, so the functionals' agreement on their size shows little, and it's their changes between members that test them. The runs have a frozen core, and on our test molecules r²SCAN's 2p shifts of Al, Si, P and S were on average 6 to 7% larger than all-electron PySCF's, by up to 0.6 eV, and some metals' were off by as large a share or more. A small shift whose initial- and final-state parts nearly cancel can be off by a larger one. A member with unlike atoms of an element gives the sort that its note names. Unless the quantity names an element, that atom can be of another element from one member to the next, as the one that binds comes first. Outside metals each face has its own zero, its vacuum level, so a change of binding energy between faces includes that of their potentials, and spectra wouldn't show it as it stands. Members can differ in their site and coverage, and their own records have the known errors."], "members": [{"member": "amorphous SiO₂ with 4.1 OH per nm²", "note": "1s of O in H2O (which has no bond to the surface), bonded to 2 H; its sort is unchecked against measurements", "r²SCAN": 539.18, "HSE06": 539.17, "PBEsol": 539.09}, {"member": "dried amorphous SiO₂, with strained, exposed Si and 1.4 free OH per nm²", "note": "1s of O in H2O, bonded to 2 H, and to Si of the surface; its sort is unchecked against measurements", "r²SCAN": 541.67, "HSE06": 541.68, "PBEsol": 541.53}], "agreement": {"margin": 0.1, "all methods": {"on_each_member's_sign": {"agree": 2, "disagree": 0}, "on_each_pair's_order": {"agree": 1, "disagree": 0}}, "HSE06 against r²SCAN": {"on_each_member's_sign": {"agree": 2, "disagree": 0}, "on_each_pair's_order": {"agree": 1, "disagree": 0}, "mean_difference": 0.0, "mean_absolute_difference_as_percent_of_the_mean_size": 0.0, "mean_absolute_difference_in_changes_between_members_as_percent_of_their_mean_size": 0.8}, "PBEsol against r²SCAN": {"on_each_member's_sign": {"agree": 2, "disagree": 0}, "on_each_pair's_order": {"agree": 1, "disagree": 0}, "mean_difference": -0.115, "mean_absolute_difference_as_percent_of_the_mean_size": 0.0, "mean_absolute_difference_in_changes_between_members_as_percent_of_their_mean_size": 2.0}}}, {"quantity": "shift from free H2O's O bonded to 2 H, in eV", "methods_and_checks": ["Plane-wave PAW DFT in VASP 6.6.1, as the difference of total energies with and without a core hole, corrected on a surface for the hole's periodic images. Each functional takes the same structure, which r²SCAN+rVV10 in our DFT code relaxed, mostly from a learned potential's proposal. Each element's binding energies are tied to one measured line, so the functionals' agreement on their size shows little, and it's their changes between members that test them. The runs have a frozen core, and on our test molecules r²SCAN's 2p shifts of Al, Si, P and S were on average 6 to 7% larger than all-electron PySCF's, by up to 0.6 eV, and some metals' were off by as large a share or more. A small shift whose initial- and final-state parts nearly cancel can be off by a larger one. A member with unlike atoms of an element gives the sort that its note names. Unless the quantity names an element, that atom can be of another element from one member to the next, as the one that binds comes first. Outside metals each face has its own zero, its vacuum level, so a change of binding energy between faces includes that of their potentials, and spectra wouldn't show it as it stands. Members can differ in their site and coverage, and their own records have the known errors."], "members": [{"member": "amorphous SiO₂ with 4.1 OH per nm²", "note": "1s of O in H2O (which has no bond to the surface), bonded to 2 H; counted from free H2O's O bonded to 2 H; its sort is unchecked against measurements", "r²SCAN": -0.72, "HSE06": -0.73, "PBEsol": -0.81}, {"member": "dried amorphous SiO₂, with strained, exposed Si and 1.4 free OH per nm²", "note": "1s of O in H2O, bonded to 2 H, and to Si of the surface; counted from free H2O's O bonded to 2 H; its sort is unchecked against measurements", "r²SCAN": 1.77, "HSE06": 1.78, "PBEsol": 1.63}], "agreement": {"margin": 0.1, "all methods": {"on_each_member's_sign": {"agree": 2, "disagree": 0}, "on_each_pair's_order": {"agree": 1, "disagree": 0}}, "HSE06 against r²SCAN": {"on_each_member's_sign": {"agree": 2, "disagree": 0}, "on_each_pair's_order": {"agree": 1, "disagree": 0}, "mean_difference": 0.0, "mean_absolute_difference_as_percent_of_the_mean_size": 0.8, "mean_absolute_difference_in_changes_between_members_as_percent_of_their_mean_size": 0.8}, "PBEsol against r²SCAN": {"on_each_member's_sign": {"agree": 2, "disagree": 0}, "on_each_pair's_order": {"agree": 1, "disagree": 0}, "mean_difference": -0.115, "mean_absolute_difference_as_percent_of_the_mean_size": 9.2, "mean_absolute_difference_in_changes_between_members_as_percent_of_their_mean_size": 2.0}}}]}